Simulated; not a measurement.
{"formula": "Cm3Si2S8I", "space_group": "C2/c", "property": "relaxed structure and formation energy", "method": {"name": "r²SCAN", "program": "dft", "known_error": "On compounds of Pa to Cm in our tests, with or without rVV10, it missed over 50 measured formation enthalpies by 0.07 to 0.08 eV per atom and 147 volumes by 2.2% on average."}, "notes": ["DFT took every step of the relaxation. No distortion of lower symmetry was looked for, except any that an order of spins or orbitals brings, so the crystal may be unstable against one.", "The values with spin–orbit coupling rest on a further run, with no atom moved and the spins started along c. All the others leave it out. With Pa to Cm we haven't tested the coupling's effect on the formation energy against measurement, and it can differ much between functionals and between programs.", "The hull is built from a list of measured and predicted phases of these elements, in the same method. Most of those were relaxed by a learned potential and then loosely by DFT, which in a few left the potential's cell as it was.", "In our tests the cohesive energies of Th to Cm missed by up to 1 eV per atom.", "The density takes Cm's mass number as 247.", "A label such as Cm1 counts that element's sites, in the structure's order.", "Our list of phases has no other structure of this formula, so none was compared.", "Nearly all the compounds of Cm from which the hull is built are copies of like elements' compounds, so a missing competing phase is likelier than usual.", "Curium has no stable isotope, so this crystal is radioactive.", "The gap in r²SCAN is typically 20 to 30% too narrow, by our tests.", "With spin–orbit coupling a gap in r²SCAN is usually too narrow, so it needn't be nearer the real one than the gap without.", "r²SCAN can choose the wrong magnetic order, or give one to a crystal that really has none."], "caution": "Some of these results are doubtful; see the notes after them.", "structure": {"cell": {"a": 15.881, "b": 7.767, "c": 10.782, "beta": 98.63}, "sites": [["Cm", "4e", 0, 0.1047, 0.25], ["Cm", "8f", 0.1995, 0.3761, 0.6808], ["Si", "8f", 0.1589, 0.0373, 0.027], ["S", "8f", 0.0684, 0.1589, 0.5378], ["S", "8f", 0.1441, 0.2473, 0.1456], ["S", "8f", 0.1483, 0.0993, 0.8345], ["S", "8f", 0.2181, 0.432, 0.414], ["I", "4e", 0, 0.5165, 0.25]], "relaxed_in": "r²SCAN", "before_relaxation": {"source": "a guess, made by putting other elements into another crystal's structure, with its cell estimated from like compounds, by learned potentials and a fit to DFT's volumes", "space_group": "C2/c", "cell": {"a": 15.85, "b": 7.748, "c": 10.783, "beta": 97.6}, "sites": [["Cm", "4e", 0, 0.0936, 0.25], ["Cm", "8f", 0.2001, 0.3783, 0.6793], ["Si", "8f", 0.1604, 0.0393, 0.03], ["S", "8f", 0.0686, 0.153, 0.5469], ["S", "8f", 0.1464, 0.2471, 0.1509], ["S", "8f", 0.149, 0.103, 0.8388], ["S", "8f", 0.2175, 0.4318, 0.4152], ["I", "4e", 0, 0.5119, 0.25]]}}, "values": {"formation_energy_eV_per_atom": -1.586, "energy_above_hull_meV_per_atom": 0, "cohesive_energy_eV_per_atom": 4.84, "band_gap_eV": 2.53, "gap_is_direct": false, "least_direct_gap_eV": 2.61, "density_g_per_cm3": 5.96, "volume_Å3_per_atom": 23.48, "magnetic_order": "ferrimagnetic", "kind_of_order_is_decided_in_this_method": false, "net_moment_μB_per_formula_unit": 7.0, "formation_energy_with_spin_orbit_eV_per_atom": -1.565, "band_gap_with_spin_orbit_eV": 2.25, "dimensions_of_bonding": 3, "is_polar": false, "nearest_neighbours_Å": {"Si–S": 2.11, "Cm–S": 2.87, "Cm–I": 3.2}, "neighbours": {"Cm1": "8 S at 2.87 to 3.37 Å and 1 I at 3.20 Å", "Cm2": "8 S at 2.90 to 3.06 Å and 1 I at 3.46 Å", "Si": "4 S (3 at 2.11 and 1 at 2.12 Å) [SiS₄ tetrahedron, angles 105 to 115°]", "S1 and S2": "1 Si at 2.11 Å and 3 Cm at 2.92 to 3.37 Å", "S3 and S4": "1 Si at 2.11 to 2.12 Å and 3 Cm at 2.87 to 3.00 Å", "I": "3 Cm (1 at 3.20 and 2 at 3.46 Å)"}, "shortest_distances_of_other_pairs_Å": {"Cm–Si": 3.63}, "lowest_mixture_of_other_formulas": [{"formula": "Cm4Si3S12", "space_group": "P2_1/c", "share_of_atoms": 0.905, "formation_energy_eV_per_atom": -1.582, "structure_is_by_analogy": true}, {"formula": "CmI3", "space_group": "C2/m", "share_of_atoms": 0.095, "formation_energy_eV_per_atom": -1.566, "structure_is_by_analogy": true}], "energy_above_that_mixture_meV_per_atom": -6}, "notes_on_the_results": {"notes": ["The lowest orders that were compared lie within 1 meV per magnetic atom of each other, so in this method the crystal would order only below about 10 K, if at all, unless other pairs of spins couple more strongly.", "Through its 8 S and 1 I, Cm1 shares edges with 8 Cm and 4 Si, and corners with 2 Cm. Through its 8 S and 1 I, Cm2 shares faces with 2 Cm, edges with 4 Cm and 3 Si, and corners with 4 Cm and 2 Si. Through its 4 S, Si shares edges with 5 Cm, and corners with 2 Cm.", "The formation energy is relative to antiferromagnetic distorted double hcp Cm, diamond Si, orthorhombic S₈ and solid I₂.", "The relaxed crystal is itself among the listed phases, one built by analogy with a form of Ce₃Si₂S₈I.", "The magnetic order is undecided, since the lowest states are too close to rank with confidence.", "The band gap runs from the top of the valence bands at Γ in the majority spin to the bottom of the conduction bands at a point near k = (0.84, 0.26, 0.41) in the other. The least direct gap within one spin lies at Γ. Here k is in the reciprocal axes of the conventional cell."]}, "run_times": {"relaxation_and_ground_state": ["r²SCAN single point, 26 runs (spin-polarised): from 14 s (28 atoms, 15 k-points, light settings) to 3.0 min (28 atoms, 72 k-points) on 16 vCPUs, summing to 22 min.", "r²SCAN relaxation (28 atoms, 18 k-points, spin-polarised, 10 steps): 4.8 min on 16 vCPUs (Intel Xeon).", "r²SCAN single point with band energies, 3 runs (28 atoms, spin-polarised): from 30 s (15 k-points, bands at 17 k-points) to 5.8 min (72 k-points, bands at 86 k-points) on 16 vCPUs, summing to 10 min.", "r²SCAN+SOC single point with band energies, 2 runs (28 atoms, 15 k-points): 4.7 min (bands at 17 k-points) and 42 min (with a search for the band edges over many further k-points) on 16 vCPUs (AMD EPYC).", "Together these used 22 vCPU-hours."]}}